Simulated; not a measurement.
{"formula": "Zr6Pt2P", "space_group": "P-62m", "property": "orbital make-up of the electronic states", "method": {"name": "r²SCAN, with Löwdin's projections of the states", "program": "our DFT code", "known_error": "In our tests on 61 crystals, our DFT code and VASP agreed within 0.05 eV on a centre and 1 point on a share nine times in ten, but another choice of orbitals often changes a share by 10 to 60% of itself, and typically moves a centre by 0.1 eV, or by 0.3 for an early metal's d and 0.7 for a metal's p."}, "notes": ["Our DFT code projects the states on free atoms' orbitals, made orthogonal by Löwdin's method, and our own script averages over energy, so counts and shares are approximate.", "A shell's centre is the mean energy of the middle 80% of its filled states, over all its element's atoms, and its marks are the means around their 10% and 90% points. Its count includes its share of the bonds, so a formally empty shell has one too.", "Energies are from the Fermi level, and states are counted down to −12 eV, or −17 for Zr 4d and P 3p. A shell may have gaps between its marks, so its centre is a mean and needn't be a level. Weight in a distant band can pull a mark far out, and the centre too.", "Densities of states are of both spins, and are converged to about 5%, except beside narrow peaks and in dips. Those at the Fermi level are averaged over about 0.1 eV, so beside a steep edge they take in its tail.", "The rest of the states lies in shells that aren't named, such as most elements' outer s, or in no orbital, as between the atoms. Most metals' empty p shells aren't projected on, so their neighbours' counts and shares take in part of that weight.", "These states are calculated without spin–orbit coupling, which would split Pt 5d."], "values": {"filled_shells": {"Zr 4d": {"electrons_per_atom": 3.1, "centre_eV": -1.87, "lower_mark_eV": -4.7, "upper_mark_eV": -0.2}, "Pt 5d": {"electrons_per_atom": 8.8, "centre_eV": -3.93, "lower_mark_eV": -4.6, "upper_mark_eV": -2.6}, "P 3p": {"electrons_per_atom": 3.7, "centre_eV": -4.12, "lower_mark_eV": -5.2, "upper_mark_eV": -2.1}}, "states_at_the_fermi_level_per_eV_per_atom": 0.82, "mean_states_per_eV_per_atom_in_ranges_from_the_fermi_level": {"−1.5 to 0 eV": 1.05, "−0.3 to 0 eV": 1.24, "0 to 0.3 eV": 0.93, "0 to 1.5 eV": 0.79}, "shares_at_the_fermi_level_percent": {"Zr 4d": 80, "Pt 5d": 7, "P 3p": 1, "the rest": 11}, "states_at_the_fermi_level_per_eV_per_atom_of_its_element": {"Zr 4d": 0.99, "Pt 5d": 0.27, "P 3p": 0.088}}, "structure": {"cell": {"a": 7.36, "c": 3.805}, "sites": [["Zr", "3f", 0.2581, 0, 0], ["Zr", "3g", 0.6023, 0, 0.5], ["Pt", "2c", "1/3", "2/3", 0], ["P", "1b", 0, 0, 0.5]], "relaxed_in": "r²SCAN", "starting_structure": "a calculated one from the Alexandria database"}, "ground_state": {"method": "r²SCAN", "program": "our DFT code", "energy_above_hull_meV_per_atom": 74, "magnetic_order": "none"}, "notes_on_the_results": {"notes": ["Within 1.5 eV of the Fermi level the density of states, per eV and atom and averaged over about 0.1 eV, is highest (1.37) at −0.25 eV. It stays above half of that from −1.53 to +0.72 eV, which reaches beyond those 1.5 eV. Within 1.5 eV of the Fermi level it is lowest (0.48) at +0.90 eV."]}, "run_times": {"this_property": ["Our DFT code, r²SCAN single point with density of states (9 atoms, 324 k-points, 2,057-point k-mesh for the density of states): 23 s on 16 vCPUs (AMD EPYC)."]}}